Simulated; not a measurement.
{"formula": "MnNi6Al", "space_group": "P4/mmm", "property": "electric field gradients and quadrupole couplings", "method": {"name": "r²SCAN", "program": "our DFT code", "known_error": "In our tests on 74 crystals, none a known magnet or with a U, 83 quadrupole couplings lay typically 10% from the measured ones, but small ones can be far off, and in four salts with nearly degenerate d orbitals Fe's Mössbauer splittings were mostly 1.6 to 3 times too large."}, "notes": ["The gradients are for atoms at rest. Vzz is the tensor's principal value of largest size. A coupling is the size of eQVzz/h, for the isotope's tabulated quadrupole moment Q (Stone, IAEA, INDC(NDS)-0833, 2021). A site's number counts its element's sites in the structure's order.", "The gradients are those of the magnetic state, whose order, uneven filling of the orbitals or slight distortion can give a site a gradient or an asymmetry that the structure's symmetry forbids. Where it makes a site's atoms differ, the largest is given. An NQR line leaves out the hyperfine field of that order, which would split it.", "The remaining notes are on the crystal's structure and ground state.", "r²SCAN can give a metal moments that are too large, or that the real one lacks, and can choose the wrong order."], "caution": "Some of these results are doubtful; see the notes after them.", "values": {"sites": {"Mn": {"Vzz_1e21_V_per_m2": 0.03}, "Ni1": {"Vzz_1e21_V_per_m2": 1.18, "asymmetry": 0.0, "isotope": "61Ni", "quadrupole_coupling_size_MHz": 4.63, "highest_NQR_line_MHz": 2.32}, "Ni2": {"Vzz_1e21_V_per_m2": -0.8, "asymmetry": 0.0, "isotope": "61Ni", "quadrupole_coupling_size_MHz": 3.14, "highest_NQR_line_MHz": 1.57}, "Ni3": {"Vzz_1e21_V_per_m2": 0.09, "asymmetry": 0.85, "isotope": "61Ni", "quadrupole_coupling_size_MHz": 0.354, "highest_NQR_line_MHz": 0.197}, "Al": {"Vzz_1e21_V_per_m2": -0.12, "asymmetry": 0.0, "Vzz_axis": "along c", "isotope": "27Al", "quadrupole_coupling_size_MHz": 0.413, "highest_NQR_line_MHz": 0.124}}}, "structure": {"cell": {"a": 3.544, "c": 7.05}, "sites": [["Mn", "1a", 0, 0, 0], ["Ni", "1c", 0.5, 0.5, 0], ["Ni", "1d", 0.5, 0.5, 0.5], ["Ni", "4i", 0, 0.5, 0.2519], ["Al", "1b", 0, 0, 0.5]], "relaxed_in": "r²SCAN", "starting_structure": "a calculated one from the Materials Project"}, "ground_state": {"method": "r²SCAN", "program": "our DFT code", "energy_above_hull_meV_per_atom": 8, "magnetic_order": "ferromagnetic"}, "notes_on_the_results": {"notes": ["By Löwdin's projections, Al's p orbital along the axis of Vzz holds 0.92 electrons, and the two across it 0.87 each on average. These counts move charge from anions to cations, so they compare only between sites with like neighbours, and to about 0.03 electron. In our tests an imbalance of under 0.2 electron followed the gradient poorly.", "The gradient at Ni1, Ni2 and Ni3 is less sure than the known error says. In our repeats of gradients over 0.3 × 10²¹ V/m² that passed our other checks, our DFT code's and VASP's sizes differed by over a quarter at 17 of 48 sites of Ni and 12 of 44 of Ir, against 4% of all others.", "At Mn, Ni1, Ni2 and Ni3, a coarser mesh of k-points may change the gradient by up to a quarter, or by 0.04 × 10²¹ V/m² where it is small.", "At Mn the asymmetry comes out as 0.00, and 55Mn's coupling and highest NQR line as 0.228 and 0.068 MHz. Only Vzz is given as a value, and it shows only that the gradient is near zero, since in a metal so small a one may be mostly the k-mesh's noise.", "Where the asymmetry is near 1, Vzz's sign and axis say little."]}, "run_times": {"this_property": ["Our DFT code, r²SCAN single point with electric field gradients, 2 runs (8 atoms, spin-polarised): 39 s (2,028 k-points) and 2.3 min (4,536 k-points) on 16 vCPUs (Intel Xeon).", "Our DFT code, r²SCAN single point (8 atoms, 968 k-points, spin-polarised): 1.8 min on 4 vCPUs (Intel Xeon).", "Together these used 54 vCPU-minutes."]}}